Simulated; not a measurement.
{"formula": "ZrTiN2", "space_group": "P4/mmm", "property": "vacancy", "of": {"defect": "Zr vacancy", "charge": 0}, "method": {"name": "r²SCAN supercell, relaxed in a fixed cell", "program": "dft", "known_error": "In 25 pure metals the vacancy's energy was 0.3 eV from the measured one on average and up to 1.1 eV off; no alloy or metallic compound was checked, and of magnetic compounds only two oxides, whose O vacancies were 0.3 and 0.9 eV too high."}, "notes": ["It is in a supercell of 68 atoms that repeats every 9.4 Å.", "In the compound the chemical potential of Zr is at most its element's, and wherever it is lower, the vacancy costs less by as much."], "caution": "The crystal's structure or ground state is in some doubt; see the notes after the results.", "values": {"formation_energy_with_its_atom_put_in_its_element_eV": 3.17, "the_same_with_no_atom_moved_eV": 4.43, "element_as": "ω-Zr (space group P6/mmm, lower in r²SCAN than its usual form)", "change_of_net_moment_muB": 0.0}, "structure": {"cell": {"a": 3.141, "c": 4.427}, "sites": [["Zr", "1a", 0, 0, 0], ["Ti", "1d", 0.5, 0.5, 0.5], ["N", "1b", 0, 0, 0.5], ["N", "1c", 0.5, 0.5, 0]], "relaxed_in": "r²SCAN", "starting_structure": "an ordered model of a disordered alloy, made by putting other elements into a structure from the Materials Project or the Crystallography Open Database and relaxing it with the learned potential PET-OMat"}, "ground_state": {"method": "r²SCAN", "program": "dft", "energy_above_hull_meV_per_atom": 87, "magnetic_order": "none"}, "notes_on_the_results": {"notes": ["Relaxing moves the nearest atoms: 6 N by 0.04 Å outwards on average.", "A learned potential (PET-OMat) gave DFT its first guess, and found no other low minimum by pushing the atoms around this vacancy.", "The remaining notes are on the crystal's structure and ground state.", "Another structure of this formula, one from the Materials Project in space group R-3m, lies 27 meV per atom below the crystal."]}, "run_times": {"this_property": ["The learned potential PET-OMat, relaxations of a supercell with a vacancy (67 atoms, 1 defect position): 25 s on 16 vCPUs (Intel Xeon).", "r²SCAN relaxation in a fixed cell, 2 runs (3×3×3 k-mesh, 5 steps): 23 s (68 atoms) and 35 s (67 atoms) on 16 vCPUs (AMD EPYC).", "r²SCAN single point, 5 runs: from 19 s (4 atoms, 3,570 k-points) to 9.2 min (67 atoms, 210 k-points) on 16 vCPUs, summing to 12 min.", "r²SCAN single point (4 atoms, 459 k-points): 8 s on 4 vCPUs (AMD EPYC 9R45).", "Together these used 3.5 vCPU-hours.", "Its runs, timed or not, include those on the perfect crystal, but not any shared ones behind its element's energy."]}}